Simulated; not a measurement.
{"formula": "ScNbO4", "space_group": "P2/c", "property": "point defect", "of": {"defect": "Zr on Sc's site"}, "method": {"name": "HSE06 supercell at one k-point, with the atoms relaxed from where r²SCAN left them after a search in PBEsol, and corrected for its size, with r²SCAN's changes of energy in a larger supercell of 240 atoms", "program": "VASP 6.6.1, with our DFT code for the band gap and the permittivities, and pydefect 0.10.1 for the correction", "known_error": "Twenty donors' levels were 0.13 eV from measured ones on average, but the eight deeper than 0.1 eV were 0.3 off and the worst 1.2; those tests had no larger supercell and no relaxation in the hybrid."}, "notes": ["Charges from +1 to −1 were calculated, in a supercell of 96 atoms whose images lie 11.2 Å apart. There, at one mean-value k-point, away from Γ, VASP relaxed 14 defect structures with PBEsol, and then, with r²SCAN, the best at each charge that the defect held. A relaxation stops, often at its first step in the second functional, once it is predicted to gain under 4 meV more in the first or 8 meV in the second, and that gain is counted. One that runs out of steps may have up to 50 meV left. The size correction (after Kumagai and Oba) uses a static permittivity of 19 to 32 by axis.", "Only the nearest neighbours are listed, so longer bonds may be left out.", "In such a compound of Nb, HSE06's gap may be too wide as well as too narrow, and the levels' depths err with it.", "The remaining notes are on the crystal's structure and ground state.", "In a wide-gap oxide of Ti, V, Nb, Ta, Mo or W, the gap in r²SCAN is typically 0 to 15% below the measured edge of absorption, by our tests."], "caution": "Some of these results are doubtful; see the notes after them.", "values": {"host_band_gap_eV": 5.21, "stable_charges": [1, 0], "further_charges_may_be_stable": true, "transition_levels": [{"charges": "+1/0", "above_valence_band_eV": 4.45, "below_conduction_band_eV": 0.76}], "capture_of_a_carrier": {"charge_before": 0, "captures": "hole", "zero_phonon_line_eV": 4.45, "relaxation_energy_eV": 0.92, "mean_phonon_energy_meV": 84, "huang_rhys_factor": 11.0, "classical_barrier_to_nonradiative_capture_eV": 3.38, "emission_peak_if_radiative_eV": 3.53, "emission_width_at_300_K_eV": 0.68}}, "structure": {"cell": {"a": 4.821, "b": 5.689, "c": 5.093, "beta": 91.08}, "sites": [["Sc", "2e", 0, 0.1824, 0.25], ["Nb", "2f", 0.5, 0.6838, 0.25], ["O", "4g", 0.236, 0.1144, 0.5928], ["O", "4g", 0.2815, 0.3937, 0.0621]], "relaxed_in": "r²SCAN", "starting_structure": "a calculated one from the Materials Project"}, "ground_state": {"method": "r²SCAN", "program": "our DFT code", "energy_above_hull_meV_per_atom": 0, "magnetic_order": "none"}, "notes_on_the_results": {"notes": ["VASP then relaxed the perfect cell and two of the defect's structures in HSE06, on the same lattice. The perfect cell's atoms moved by up to 0.02 Å, which gained 0.12 eV, and the defect's structures were given the same moves beforehand. The valence-band top is the perfect cell's highest level, moved by r²SCAN's step from its k-point to the true top. The gap of 5.21 eV is HSE06's by our DFT code on r²SCAN's structure, plus the 0.08 eV by which relaxing widened it at the cell's k-point.", "With r²SCAN, VASP also relaxed the states that are stable or nearly so in a larger supercell, of 240 atoms whose images lie 15.4 Å apart, and corrected them likewise. That changed their energies by 0.00 eV at +1 and −0.01 eV at 0. HSE06 wasn't run in that cell, and its energies at those charges are given the same changes.", "As the Fermi level rises through the gap, the defect's charge goes from +1 to 0. (+1/0) lies 4.45 eV above the valence-band top and 0.76 eV below the conduction-band bottom. No negative state was found to be stable in the gap (but no starting structure put a second electron into the first one's distortion).", "Counting from the valence-band top, the study from r²SCAN's energies, in HSE06's gap of 5.13 eV on r²SCAN's structure, has (+1/0) at 4.44 eV. That study's energy at a charge of 0 isn't plain r²SCAN's, whose self-interaction tends to spread a carrier. The trapped electron's energy is taken from its orbital, as calculated in the same structure without that carrier.", "At a charge of +1, it has 6 O at 2.02 to 2.20 Å, where Sc had 6 O at 2.07 to 2.20 Å. At a charge of 0, with one unpaired electron and 84% of the atoms' spin on one Nb, it has 6 O at 2.00 to 2.22 Å, where Sc had 6 O at 2.07 to 2.20 Å.", "The defect's own relaxation in HSE06 gained 0.01 eV at +1 and 0.01 eV at 0. With self-interaction taken out, the study in r²SCAN traps an electron 0.69 eV from the conduction-band bottom, at a charge of 0. Methods can differ by half an eV or more on such a carrier, even on one structure.", "At a charge of 0 the defect can capture a hole from the valence-band top, which frees 4.45 eV. The atoms then move, by 1.5 amu^½ Å in mass-weighted distance, and give 0.92 eV to phonons, so the emission peaks at 3.53 eV. Of that relaxation, 0.26 eV is the correction for the cell's size, mostly for the ions' polarisation beyond it. The motion and its forces are only those within the cell. By the forces that set off that motion, the phonons' mean energy is 84 meV, and so the Huang–Rhys factor is 11. That makes the band 0.65 eV wide at half its height in the cold, and 0.68 eV at 300 K. The two states' parabolas cross 3.4 eV up, which is the classical barrier to capture without light. Any error in HSE06's gap passes into these energies. Stiff modes rule the phonons' mean energy, so the Huang–Rhys factor is a lower bound. This isn't the light of a transition within Zr's own d or f shells, which wasn't calculated. In our one test, HSE06 put the emission of C in GaN 0.6 eV too low.", "Where Zr has a partly filled d or f shell, its levels are less sure, since its starting structures and spins come from semilocal functionals, and a hybrid too can misplace such a shell. At a charge of −1 the extra electrons spread widely from each of the search's usual starting structures that settled in PBEsol, whose conduction band lies too low. So four distorted starting structures were relaxed again at a k-point where that band lies 0.06 eV higher. None gave a settled structure with those electrons localised in the gap. A DX centre isn't ruled out."]}, "run_times": {"this_property": ["Our DFT code, r²SCAN single point (12 atoms, 72 k-points): 7 s on 4 vCPUs (AMD EPYC).", "Our DFT code, HSE06 single point with band energies (12 atoms, 40 k-points, bands at 12 k-points): 70 s on 16 vCPUs (AMD EPYC).", "Our DFT code, r²SCAN single point with band energies (12 atoms, 144 k-points, bands at 4 k-points): 11 s on 4 vCPUs (AMD EPYC).", "Our DFT code, r²SCAN DFPT Γ-point phonons, permittivity and Born charges with their ground state (12 atoms, 72 k-points, further k-points of its own for the field's response): 17 s on 16 vCPUs (AMD EPYC).", "pydefect, finite-size charge corrections, 26 runs: 2 to 4 s each on 4 vCPUs, summing to 66 s.", "Its runs, timed or not, include those on the perfect crystal, and the semilocal search for the defect's structures."]}}